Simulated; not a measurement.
{"material": "amorphous ZrO₂", "defect": "interstitial Cl", "method": "These results are calculated by density functional theory, in the hybrid HSE06 unless a key names another functional. The film is modelled by 6 periodic cells, with no surface, which were chosen from 12 for a low energy and a wide gap. First the learned potential PET-MAD-S 1.6 quenched them from the melt at about 70 K/ps, with springs to keep hot anions from pairing. r²SCAN then aged each by keeping whichever of over 100 local disturbances lowered it, and r²SCAN+rVV10 relaxed it to zero stress. Plain r²SCAN then relaxed its atoms once more. Each site is a random hollow of a cell. The film only relaxes about the defect, and isn't melted or annealed with it, so an impurity that was there during growth may be bonded otherwise. The search can move the defect by a bond or more, and to another place at each charge. Our plane-wave PAW DFT code relaxed each charge at fixed volume and spin, first in r²SCAN (500 eV) from distorted starts and from the neighbouring charges' structures, and then in HSE06 (450 eV) from the best of those, at Γ. Spin–orbit coupling and zero-point motion are left out. Charged cells have Kumagai and Oba's correction, and vertical levels that of Gake et al., both in our own code, with the film's dielectric constants from perturbation theory in r²SCAN, at Γ in one to three of its cells.", "known_error": "In our tests, mostly on vacancies, H and main-group guests in oxides and nitrides, a site's thermodynamic level in HSE06 moved by 0.05 eV in VASP at the same structures (root mean square), by 0.2 in a cell four times as large, and by 0.2 with 60% more starts, which moved a mean of six sites by 0.1. Most hardly moved, and a few by 1 eV or more. Those starts moved HSE06's vertical levels by 0.4 eV, and formation energies in both HSE06 and r²SCAN by 0.2, apart from two sites in Si₃N₄. Where we compared them, HSE06's gaps of such cells lay from about 1.5 eV under measured ones (SiO₂ and AlN) to about 1 over (Nb₂O₅), so whether a level near an edge is in a real film's gap isn't settled.", "check_against_measurements": "In HSE06, eleven vertical levels in amorphous oxides were 0.9 eV from measured absorption, photoemission and detrapping energies (root mean square), which misses our bar of 0.6, though an absorption also has the attraction that these leave out. The error in a change was 1.2 eV, against 2.1 for predicting none. HSE06's thermodynamic levels in two silicate glasses failed against redox potentials in melts: under 80% of pairs were in order, and changes were worse than predicting none. A melt compensates each charge and these cells don't, and the errors follow the defect's charge, by about 1 eV for each unit.", "definitions": "A level is the Fermi level at which two relaxed charges are equal in energy, whatever barrier lies between them. A vertical level keeps the atoms of its first charge, and has no attraction between electron and hole. Each method's edges are its own highest filled and lowest empty levels of the same cell with nothing added. They can be tail states, and they and the film's own traps can lie on the miscoordinated atoms that a fast quench leaves. U is the level at which a charge gains an electron less that at which it loses one. It is given only at sites where every carrier is on or beside the defect, so its mean needn't be the difference of the mean levels. A carrier counts as spread if under about half of it lies in a sphere of 15 atoms' volume. So small a cell can't hold a shallow, hydrogen-like state. A state with no unpaired electron is spin-restricted. Each method has its own state of each charge, which is the lowest that it found, except that one with a spread carrier has to be 0.7 eV lower to count, and one with a carrier trapped elsewhere 0.5 eV. Charges that weren't tried can be lower, as the film itself can trap further carriers. A bond is any contact within 0.45 Å of the covalent radii's sum that no third atom bridges at over 80°. Formation energies have the Fermi level at the method's own valence edge, and exchange atoms with Cl₂ molecules. They leave out what the glass itself gained, where undoing the defect shows a gain. An atom's spin or share is that in its Voronoi cell.", "charges_tried": ["+1", "0", "−1"], "site": "6 of 6", "place_angstrom": [0.85, 0.74, 9.68], "the_host_cells_atoms_by_number_of_bonds_in_r2scan": {"O": {"2": 3, "3": 46, "4": 23}, "Zr": {"5": 1, "6": 15, "7": 19, "8": 1}}, "structure_before_relaxing_made_from_the_r2scan_host": {"lattice_angstrom": [[10.994, 0.081, 0.074], [0.081, 10.905, 0.126], [0.074, 0.126, 11.398]], "positions_angstrom": {"O1": [4.86, 6.27, 2.72], "O2": [1.33, 9.78, 9.16], "O3": [1.56, 4.63, 2.19], "O4": [8.63, 9.08, 5.44], "O5": [1.15, 8.59, 0.86], "O6": [3.17, 3.55, 7.18], "O7": [1.29, 1.63, 1.76], "O8": [3.25, 0.79, 4.55], "O9": [8.78, 1.88, 11.35], "O10": [1.94, 6.89, 8.3], "O11": [4.23, 0.2, 7.14], "O12": [4.74, 4.0, 4.58], "O13": [1.36, 8.25, 5.72], "O14": [10.68, 7.02, 3.38], "O15": [9.12, 9.49, 0.29], "O16": [6.85, 5.17, 5.95], "O17": [9.93, 2.84, 2.06], "O18": [4.96, 5.86, 8.53], "O19": [7.55, 9.6, 9.31], "O20": [2.74, 5.62, 5.71], "O21": [7.05, 10.8, 6.62], "O22": [7.15, 7.21, 10.56], "O23": [6.08, 8.7, 4.34], "O24": [2.41, 1.27, 8.63], "O25": [8.53, 10.79, 3.04], "O26": [8.61, 3.41, 7.22], "O27": [5.68, 0.13, 3.44], "O28": [7.58, 5.42, 1.07], "O29": [0.25, 1.06, 4.26], "O30": [7.29, 3.99, 10.38], "O31": [9.87, 10.48, 9.27], "O32": [3.7, 9.11, 5.3], "O33": [3.99, 8.4, 8.26], "O34": [10.1, 6.32, 1.08], "O35": [4.88, 6.81, 5.82], "O36": [9.74, 4.17, 11.08], "O37": [2.22, 6.03, 0.09], "O38": [5.79, 3.35, 7.77], "O39": [5.4, 1.76, 5.48], "O40": [8.26, 4.4, 3.23], "O41": [3.13, 10.69, 11.05], "O42": [10.56, 3.95, 4.82], "O43": [4.65, 7.76, 10.76], "O44": [3.84, 3.52, 2.21], "O45": [0.65, 4.57, 8.17], "O46": [1.56, 3.14, 10.99], "O47": [7.77, 1.54, 8.84], "O48": [0.28, 0.12, 0.01], "O49": [0.97, 2.34, 6.91], "O50": [8.19, 2.13, 5.07], "O51": [9.76, 0.25, 6.69], "O52": [10.43, 7.45, 10.1], "O53": [6.68, 10.76, 0.66], "O54": [9.17, 5.47, 8.89], "O55": [4.88, 5.27, 11.4], "O56": [10.93, 6.08, 6.26], "O57": [7.51, 7.74, 2.2], "O58": [3.2, 4.48, 9.71], "O59": [2.13, 3.36, 4.54], "O60": [9.99, 8.19, 7.39], "O61": [2.49, 6.91, 3.2], "O62": [8.65, 6.5, 4.8], "O63": [4.62, 2.54, 10.69], "O64": [10.85, 9.64, 4.29], "O65": [10.77, 2.22, 9.39], "O66": [2.59, 9.57, 2.97], "O67": [6.43, 2.47, 2.07], "O68": [5.2, 10.3, 9.78], "O69": [3.85, 0.82, 1.68], "O70": [1.78, 10.8, 6.7], "O71": [5.13, 8.7, 1.71], "O72": [6.96, 8.06, 7.41], "Zr73": [1.81, 3.17, 8.94], "Zr74": [4.86, 4.76, 6.45], "Zr75": [8.81, 6.31, 2.68], "Zr76": [0.59, 2.77, 3.28], "Zr77": [10.78, 2.15, 0.3], "Zr78": [8.27, 11.0, 10.63], "Zr79": [2.06, 10.68, 1.35], "Zr80": [8.59, 9.63, 7.56], "Zr81": [4.85, 0.69, 11.36], "Zr82": [5.99, 8.37, 9.26], "Zr83": [1.09, 4.3, 6.12], "Zr84": [8.92, 3.3, 9.26], "Zr85": [1.01, 6.73, 1.73], "Zr86": [5.31, 10.55, 5.5], "Zr87": [2.97, 1.64, 6.38], "Zr88": [1.74, 10.13, 4.79], "Zr89": [10.83, 6.56, 8.28], "Zr90": [9.38, 0.24, 4.6], "Zr91": [4.16, 8.17, 3.35], "Zr92": [8.58, 4.17, 5.24], "Zr93": [4.9, 2.08, 3.3], "Zr94": [6.91, 7.29, 5.61], "Zr95": [7.09, 1.93, 6.89], "Zr96": [8.93, 6.11, 10.81], "Zr97": [6.99, 9.75, 2.47], "Zr98": [0.28, 0.51, 7.99], "Zr99": [10.95, 9.33, 10.79], "Zr100": [10.35, 7.87, 5.25], "Zr101": [8.01, 3.36, 1.32], "Zr102": [3.33, 10.3, 8.94], "Zr103": [2.94, 4.11, 0.49], "Zr104": [3.01, 7.53, 6.56], "Zr105": [3.26, 4.99, 3.58], "Zr106": [5.44, 4.09, 9.67], "Zr107": [3.37, 6.56, 9.74], "Zr108": [5.81, 6.78, 0.9], "Cl109": [0.85, 0.74, 9.68]}}, "gap_in_hse06_ev": 5.24, "gap_in_r2scan_ev": 4.07, "levels": [{"charges": "+1/0", "above_valence_edge_in_hse06_ev": 2.62, "below_conduction_edge_in_hse06_ev": 2.62, "above_valence_edge_in_r2scan_ev": 1.7, "notes_on_hse06": ["Here a carrier lies mainly on the film's atoms beyond the defect's first neighbours at charge +1, in a trap that the film has anyway or that the defect made."]}, {"charges": "0/−1", "above_valence_edge_in_hse06_ev": 1.95, "below_conduction_edge_in_hse06_ev": 3.29, "above_valence_edge_in_r2scan_ev": 1.07, "notes_on_hse06": ["Here the spin changes on the atoms beside the Cl, and hardly on the Cl itself."]}, {"charges": "+1/−1", "above_valence_edge_in_hse06_ev": 2.28, "below_conduction_edge_in_hse06_ev": 2.96, "above_valence_edge_in_r2scan_ev": 1.39, "notes_on_hse06": ["Here a carrier lies mainly on the film's atoms beyond the defect's first neighbours at charge +1, in a trap that the film has anyway or that the defect made."]}], "vertical_levels": [{"from_charge": "0", "to_charge": "−1", "above_valence_edge_in_hse06_ev": 3.58, "below_conduction_edge_in_hse06_ev": 1.66}], "states_in_hse06": [{"charge": "+1", "unpaired_electrons": 0, "carriers": "some trapped elsewhere in the film", "lowest_of_the_charges_tried_at_fermi_levels": "below 2.28 eV", "formation_energy_in_hse06_ev": -0.58, "formation_energy_in_r2scan_ev": -0.14, "correction_included_in_hse06_ev": 0.27, "bonds_of_the_added_Cl": "Zr at 2.60, Zr at 2.69, Zr at 2.71 Å", "new_bonds_between_anions": ["O2–O5 at 1.46 Å"], "trapped_pairs": [{"what": "two holes, in a new bond", "mainly_on": [{"atom": "O2", "from_the_added_atom_angstrom": 3.0, "bonds": "O at 1.46, Zr at 2.21, Zr at 2.28, Zr at 2.38 Å"}, {"atom": "O5", "from_the_added_atom_angstrom": 4.1, "bonds": "O at 1.46, Zr at 2.17, Zr at 2.21 Å"}]}], "other_minima": [{"uncorrected_energy_over_this_in_hse06_ev": 0.07, "unpaired_electrons": 0}, {"uncorrected_energy_over_this_in_hse06_ev": 0.58, "unpaired_electrons": 0, "carriers": "on or beside the defect"}], "unpaired_electrons_tried_in_either_method": [0, 2], "starts": {"HSE06": 3, "r²SCAN": 23}, "largest_force_ev_per_angstrom": 0.014, "relaxed_positions_of_atoms_that_moved_over_0.15_angstrom": {"O2": [1.46, 8.71, 12.02], "O5": [0.27, 8.78, 1.54], "O9": [8.7, 1.76, 11.23], "O10": [2.1, 6.89, 8.32], "O15": [8.71, 9.49, 0.28], "O16": [6.79, 5.1, 5.82], "O18": [5.07, 5.94, 8.65], "O19": [7.26, 9.48, 9.15], "O22": [7.23, 7.03, 10.57], "O30": [7.17, 3.82, 10.36], "O33": [4.28, 8.64, 8.3], "O35": [4.94, 6.83, 6.0], "O36": [9.6, 4.05, 11.12], "O39": [5.54, 1.77, 5.37], "O41": [3.45, 10.83, 11.17], "O43": [4.81, 7.84, 10.71], "O47": [7.84, 1.48, 8.7], "O54": [9.3, 5.42, 8.96], "O63": [4.35, 2.83, 10.9], "O67": [6.2, 2.36, 1.78], "O68": [5.62, 11.41, 9.91], "O69": [3.69, 0.99, 1.89], "O70": [1.65, 10.92, 6.6], "O72": [7.27, 7.73, 7.36], "Zr78": [7.83, 11.01, 10.45], "Zr81": [4.98, 1.12, 11.73], "Zr82": [6.14, 7.8, 9.07], "Zr98": [0.16, 0.59, 7.9], "Zr99": [10.56, 9.4, 10.98], "Zr102": [3.99, 10.62, 9.11], "Zr107": [3.39, 6.62, 9.91], "Cl109": [1.44, -1.42, 8.95]}}, {"charge": "0", "unpaired_electrons": 1, "carriers": "on or beside the defect", "formation_energy_in_hse06_ev": 2.04, "formation_energy_in_r2scan_ev": 1.56, "bonds_of_the_added_Cl": "Zr at 2.51, Zr at 2.71, Zr at 2.75 Å", "atoms_with_most_spin": [{"atom": "O2", "spin": 0.77, "from_the_added_atom_angstrom": 2.4, "bonds": "Zr at 2.12, Zr at 2.22 Å"}, {"atom": "O43", "spin": 0.14, "from_the_added_atom_angstrom": 4.4, "bonds": "Zr at 2.08, Zr at 2.10, Zr at 2.13 Å"}], "other_minima": [{"uncorrected_energy_over_this_in_hse06_ev": 0.82, "unpaired_electrons": 1, "carriers": "some trapped elsewhere in the film"}], "unpaired_electrons_tried_in_either_method": [1], "starts": {"HSE06": 2, "r²SCAN": 29}, "largest_force_ev_per_angstrom": 0.017, "relaxed_positions_of_atoms_that_moved_over_0.15_angstrom": {"O2": [2.98, 8.8, 10.46], "O5": [0.82, 8.7, 1.01], "O7": [1.14, 1.52, 1.7], "O9": [8.7, 1.78, 11.22], "O10": [2.1, 6.9, 8.31], "O15": [8.71, 9.48, 0.26], "O16": [6.82, 5.08, 5.81], "O18": [5.09, 5.97, 8.63], "O19": [7.3, 9.47, 9.13], "O22": [7.29, 6.99, 10.51], "O27": [5.81, 0.22, 3.52], "O30": [7.18, 3.88, 10.4], "O31": [9.7, 10.47, 9.27], "O33": [4.32, 8.5, 8.23], "O35": [4.95, 6.78, 5.96], "O36": [9.62, 4.07, 11.13], "O41": [3.32, 11.17, 11.21], "O43": [5.01, 7.93, 10.7], "O48": [0.28, 0.08, -0.19], "O53": [6.63, 10.87, 0.85], "O54": [9.32, 5.4, 8.94], "O55": [4.8, 5.5, 11.38], "O58": [3.14, 4.64, 9.68], "O63": [4.39, 2.9, 10.91], "O67": [6.21, 2.41, 1.83], "O68": [5.55, 11.25, 10.01], "O69": [3.77, 0.99, 1.99], "O70": [1.6, 10.98, 6.56], "O72": [7.29, 7.79, 7.26], "Zr78": [7.76, 11.0, 10.46], "Zr81": [4.96, 1.21, 11.78], "Zr82": [6.19, 7.79, 9.0], "Zr87": [2.99, 1.56, 6.51], "Zr94": [6.92, 7.18, 5.46], "Zr98": [0.13, 0.68, 7.87], "Zr99": [10.53, 9.39, 10.95], "Zr102": [3.85, 10.47, 9.29], "Zr107": [3.42, 6.8, 9.93], "Cl109": [1.24, -1.41, 8.7]}}, {"charge": "−1", "unpaired_electrons": 0, "lowest_of_the_charges_tried_at_fermi_levels": "above 2.28 eV", "formation_energy_in_hse06_ev": 3.99, "formation_energy_in_r2scan_ev": 2.64, "correction_included_in_hse06_ev": -0.14, "bonds_of_the_added_Cl": "Zr at 2.55, Zr at 2.73, Zr at 2.87 Å", "unpaired_electrons_tried_in_either_method": [0], "starts": {"HSE06": 1, "r²SCAN": 15}, "largest_force_ev_per_angstrom": 0.032, "relaxed_positions_of_atoms_that_moved_over_0.15_angstrom": {"O1": [4.97, 6.41, 2.8], "O2": [2.35, 8.14, 11.66], "O3": [1.63, 4.22, 2.3], "O5": [0.16, 8.79, 1.23], "O7": [0.98, 1.14, 1.7], "O9": [8.64, 1.78, 11.17], "O10": [2.09, 6.9, 8.47], "O11": [4.26, 0.34, 7.07], "O15": [8.37, 9.56, 0.32], "O16": [6.81, 5.11, 5.79], "O17": [9.92, 2.68, 2.03], "O18": [5.08, 5.95, 8.55], "O19": [7.16, 9.49, 9.12], "O22": [7.21, 7.03, 10.52], "O30": [7.22, 4.11, 10.25], "O31": [9.55, 10.43, 9.26], "O33": [4.23, 8.69, 8.2], "O35": [4.9, 6.83, 5.99], "O36": [9.64, 4.02, 11.15], "O37": [1.86, 5.62, 0.19], "O39": [5.51, 1.79, 5.37], "O41": [3.22, 10.78, 11.15], "O43": [4.85, 7.92, 10.67], "O44": [4.13, 3.9, 2.22], "O46": [1.55, 2.92, 11.02], "O47": [7.67, 1.57, 8.7], "O48": [0.11, -0.03, -0.36], "O52": [10.24, 7.49, 10.11], "O53": [6.46, 11.04, 0.8], "O54": [9.35, 5.38, 8.93], "O55": [4.66, 5.55, 11.42], "O59": [2.15, 3.22, 4.62], "O61": [2.49, 6.84, 3.03], "O63": [4.54, 2.83, 10.94], "O68": [5.45, 11.33, 9.88], "O69": [3.67, 1.46, 1.93], "O70": [1.61, 10.9, 6.62], "O72": [7.22, 7.79, 7.28], "Zr76": [0.61, 2.61, 3.22], "Zr77": [10.69, 1.96, 0.22], "Zr78": [7.57, 11.11, 10.39], "Zr79": [1.7, 10.2, 1.1], "Zr81": [4.66, 1.01, 11.73], "Zr82": [6.04, 7.78, 9.03], "Zr85": [1.01, 6.93, 1.57], "Zr87": [2.82, 1.64, 6.35], "Zr93": [4.95, 2.24, 3.33], "Zr94": [6.89, 7.22, 5.46], "Zr97": [7.03, 9.78, 2.33], "Zr98": [0.13, 0.61, 7.91], "Zr99": [10.18, 9.35, 10.96], "Zr102": [3.84, 10.59, 9.03], "Zr103": [2.96, 3.92, 0.55], "Zr104": [3.08, 7.58, 6.71], "Zr106": [5.33, 4.22, 9.63], "Zr107": [3.14, 6.79, 10.33], "Cl109": [1.28, -1.44, 8.9]}}]}